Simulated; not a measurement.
{"formula": "MgCdTe2", "space_group": "I-42d", "property": "core-level shift in X-ray photoemission", "of": {"line": "Mg 2p", "reference": "magnesium, in space group 194"}, "method": {"name": "r²SCAN without spin–orbit coupling, with a core electron taken out of one atom in a supercell of 64 atoms, and the valence electrons relaxed (ΔSCF). Our own script subtracts the reference crystal's result", "program": "VASP 6.6.1, with our DFT code and pydefect 0.10.1 for a charged supercell's images", "known_error": "In our tests on 31 lines of mostly covalent crystals with a gap and no oxygen or halogen, it missed the measured shifts by 0.3 eV on average, usually too high, and by about 0.9 in diamond, AlN and ZnS, while in ionic oxides most shifts were about 1 eV too high."}, "notes": ["The hole leaves the supercell charged. The screening part includes a correction of +0.26 eV for its periodic images, with the electrons' permittivity of 6.0 that our DFT code gives in r²SCAN.", "Counted from the valence band's top, as the known error's measurements of such crystals are too, a shift tells as much of that top as of the atom's charge. Counted from the Fermi level, as most spectra are, the line would lie higher by up to that top's real distance from the conduction band. The top is r²SCAN's, whose error differs between kinds of state, so a small shift between two crystals with unlike tops may be the functional's.", "If the valence band's top is mainly of the p states of Te, spin–orbit coupling would raise it, and the shift with it, by tenths of an eV.", "A positive shift is a higher binding energy than the reference's. The initial-state part is from the level's depth in the ground state, and the screening part is positive where the hole is screened less well than in the reference. Satellites, vibrations and surfaces are left out.", "The level's depth is from the crystal's own cell, and the screening part from two runs of the supercell with the same settings, with the hole and without. There the hole's atom is a species of its own, and the others may have softer PAW files.", "The reference was calculated at its measured structure.", "The remaining notes are on the crystal's structure and ground state.", "The gap in r²SCAN+rVV10 is typically 20 to 30% too narrow, by our tests.", "With spin–orbit coupling a gap in r²SCAN+rVV10 is usually too narrow, so it needn't be nearer the real one than the gap without."], "structure": {"cell": {"a": 6.471, "c": 12.977}, "sites": [["Mg", "4a", 0, 0, 0], ["Cd", "4b", 0, 0, 0.5], ["Te", "8d", 0.2441, 0.25, 0.125]], "relaxed_in": "r²SCAN+rVV10", "starting_structure": "a calculated one from the Materials Project"}, "values": {"binding_energy_from_the_valence_band_top_eV": 49.68, "binding_energy_shift_eV": 0.18, "initial_state_part_eV": -0.8, "screening_part_eV": 0.98, "counted_from": "the valence band's top", "reference_counted_from": "the Fermi level"}, "ground_state": {"method": "r²SCAN+rVV10", "program": "our DFT code", "energy_above_hull_meV_per_atom": 3, "magnetic_order": "none"}, "run_times": {"this_property": ["Our DFT code, r²SCAN DFPT permittivity and Born charges with their ground state (8 atoms, 75 k-points, further k-points of its own for the field's response): 35 s on 16 vCPUs (AMD EPYC).", "pydefect, image-charge correction: 2 s on 4 vCPUs (AMD EPYC).", "Its runs, timed or not, include those on its reference."]}}